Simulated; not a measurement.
{"formula": "BaYGa", "space_group": "P4/nmm", "property": "relaxed structure and formation energy", "method": {"name": "r²SCAN", "program": "dft", "known_error": "On alloys and other crystals with few anions or none in our tests, it missed measured formation enthalpies by 0.05 eV per atom and volumes by 1.5% on average. Its competing phases and elements may have used any of our builds. Put on one zero, their energies agreed within 0.13 meV per atom in nine of ten, but about one magnetic run in fifty ended in another state."}, "notes": ["A learned potential took the relaxation's first steps, and DFT finished it. No distortion of lower symmetry was looked for, except any that an order of spins or orbitals brings, so the crystal may be unstable against one.", "The hull is built from a list of measured and predicted phases of these elements, in the same method. Most of those were relaxed by a learned potential and then loosely by DFT, which in a few left the potential's cell as it was.", "In our tests the cohesive energies of 22 transition metals missed by 0.4 eV per atom on average, and a compound carries its elements' errors in proportion.", "The states at the Fermi level are averaged over about 0.1 eV.", "Our list of phases has no other structure of this formula, so none was compared."], "structure": {"origin_choice": 2, "cell": {"a": 5.209, "c": 7.674}, "sites": [["Ba", "2c", 0.25, 0.25, 0.3756], ["Y", "2a", 0.75, 0.25, 0], ["Ga", "2c", 0.25, 0.25, 0.8076]], "relaxed_in": "r²SCAN", "before_relaxation": {"source": "a guess, made by putting other elements into a known structure and scaling its cell", "space_group": "P4/nmm", "origin_choice": 2, "cell": {"a": 5.119, "c": 7.946}, "sites": [["Ba", "2c", 0.25, 0.25, 0.3622], ["Y", "2a", 0.75, 0.25, 0], ["Ga", "2c", 0.25, 0.25, 0.7887]]}}, "values": {"formation_energy_eV_per_atom": -0.459, "energy_above_hull_meV_per_atom": 51, "cohesive_energy_eV_per_atom": 3.46, "band_gap_eV": 0.0, "states_at_fermi_level_per_eV_per_atom": 0.21, "unenhanced_sommerfeld_coefficient_mJ_per_K2_per_mol_of_atoms": 0.49, "density_g_per_cm3": 4.72, "volume_Å3_per_atom": 34.7, "magnetic_order": "none", "dimensions_of_bonding": 3, "is_polar": false, "nearest_neighbours_Å": {"Y–Ga": 2.99, "Ba–Ga": 3.32}, "neighbours": {"Ba": "5 Ga (1 at 3.32 and 4 at 3.94 Å), 4 Y at 3.88 Å and 4 Ba at 4.15 Å", "Y": "4 Ga at 2.99 Å, 4 Y at 3.68 Å and 4 Ba at 3.88 Å [distorted cuboctahedron]", "Ga": "4 Y at 2.99 Å and 5 Ba (1 at 3.32 and 4 at 3.94 Å)"}, "lowest_mixture_of_other_formulas": [{"formula": "YGa", "space_group": "Cmcm", "share_of_atoms": 0.667, "formation_energy_eV_per_atom": -0.764, "structure_is_from": "the Materials Project"}, {"formula": "Ba", "share_of_atoms": 0.333}], "energy_above_that_mixture_meV_per_atom": 51}, "notes_on_the_results": {"notes": ["The formation energy is relative to bcc Ba, hcp Y (ferromagnetic in r²SCAN, unlike the real metal; the moments lower that metal by about 40 meV per Y atom) and α-Ga.", "No lower state came from starting with parallel spins.", "It has no gap, as the valence and conduction bands overlap, by at least 0.21 eV."]}, "run_times": {"relaxation_and_ground_state": ["The learned potential PET-MAD, first guess at the structure, which DFT may not use (6 atoms): 10 s on 4 vCPUs (AMD EPYC).", "r²SCAN single point, 5 runs (6 atoms): from 6 s (150 k-points, light settings) to 14 s (150 k-points, spin-polarised, light settings) on 4 vCPUs (AMD EPYC), summing to 53 s.", "r²SCAN relaxation (6 atoms, 245 k-points, 6 steps): 16 s on 4 vCPUs (AMD EPYC).", "r²SCAN single point with band energies, 2 runs (6 atoms, 216 k-points): 9 s (bands at 13 k-points) and 19 s (bands at 123 k-points) on 4 vCPUs (AMD EPYC).", "r²SCAN single point with band energies (6 atoms, 216 k-points, bands at 336 k-points): 9 s on 16 vCPUs (AMD EPYC).", "Together these used 9.5 vCPU-minutes."]}}